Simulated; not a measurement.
{"formula": "TiTcPtAl", "space_group": "F-43m", "property": "relaxed structure and formation energy", "method": {"name": "r²SCAN", "program": "dft", "known_error": "On alloys and other crystals with few anions or none in our tests, it missed measured formation enthalpies by 0.05 eV per atom and volumes by 1.5% on average. Its competing phases and elements may have used any of our builds. Put on one zero, their energies agreed within 0.13 meV per atom in nine of ten, but about one magnetic run in fifty ended in another state."}, "notes": ["A learned potential took the relaxation's first steps, and DFT finished it. No distortion of lower symmetry was looked for, except any that an order of spins or orbitals brings, so the crystal may be unstable against one.", "The values with spin–orbit coupling rest on a further run, with no atom moved. All the others leave it out.", "The hull is built from a list of measured and predicted phases of these elements, in the same method. Most of those were relaxed by a learned potential and then loosely by DFT, which in a few left the potential's cell as it was.", "In our tests the cohesive energies of 22 transition metals missed by 0.4 eV per atom on average, and a compound carries its elements' errors in proportion.", "The density takes Tc's mass number as 98.", "Our list of phases has no other structure of this formula, so none was compared.", "Technetium has no stable isotope, so this crystal is radioactive.", "Its two gaps alone don't show whether spin–orbit coupling has inverted the bands.", "In an intermetallic compound, boride, carbide or silicide of a transition metal, the gap in r²SCAN can be too wide as well as too narrow."], "caution": "Some of these results are doubtful; see the notes after them.", "structure": {"cell": {"a": 6.129}, "sites": [["Ti", "4a", 0, 0, 0], ["Tc", "4c", 0.25, 0.25, 0.25], ["Pt", "4d", 0.75, 0.75, 0.75], ["Al", "4b", 0.5, 0.5, 0.5]], "relaxed_in": "r²SCAN", "before_relaxation": {"source": "a calculated one from the Open Quantum Materials Database", "space_group": "F-43m", "cell": {"a": 6.16}, "sites": [["Ti", "4a", 0, 0, 0], ["Tc", "4c", 0.25, 0.25, 0.25], ["Pt", "4d", 0.75, 0.75, 0.75], ["Al", "4b", 0.5, 0.5, 0.5]]}}, "values": {"formation_energy_eV_per_atom": -0.944, "energy_above_hull_meV_per_atom": 0, "cohesive_energy_eV_per_atom": 6.0, "band_gap_eV": 0.26, "gap_is_direct": true, "least_direct_gap_eV": 0.26, "density_g_per_cm3": 10.61, "volume_Å3_per_atom": 14.39, "magnetic_order": "none", "formation_energy_with_spin_orbit_eV_per_atom": -0.939, "band_gap_with_spin_orbit_eV": 0.23, "least_direct_gap_with_spin_orbit_eV": 0.25, "dimensions_of_bonding": 3, "is_polar": false, "nearest_neighbours_Å": {"Tc–Al": 2.65, "Ti–Pt": 2.65, "Ti–Tc": 2.65}, "neighbours": {"Ti": "4 Pt at 2.65 Å, 4 Tc at 2.65 Å and 6 Al at 3.06 Å", "Tc": "4 Ti at 2.65 Å, 4 Al at 2.65 Å and 6 Pt at 3.06 Å", "Pt": "4 Ti at 2.65 Å, 4 Al at 2.65 Å and 6 Tc at 3.06 Å", "Al": "4 Tc at 2.65 Å, 4 Pt at 2.65 Å and 6 Ti at 3.06 Å"}, "lowest_mixture_of_other_formulas": [{"formula": "Ti3Tc2Pt", "space_group": "P4/mmm", "share_of_atoms": 0.45, "formation_energy_eV_per_atom": -0.789, "structure_is_from": "OQMD"}, {"formula": "Pt2Al3", "space_group": "P-3m1", "share_of_atoms": 0.25, "formation_energy_eV_per_atom": -1.083, "structure_is_from": "the Materials Project"}, {"formula": "PtAl", "space_group": "P2_13", "share_of_atoms": 0.15, "formation_energy_eV_per_atom": -1.11, "structure_is_from": "the Materials Project"}, {"formula": "TiTc4Al", "space_group": "Cmmm", "share_of_atoms": 0.15, "formation_energy_eV_per_atom": -0.487, "structure_is_from": "Alexandria"}], "energy_above_that_mixture_meV_per_atom": -79}, "notes_on_the_results": {"notes": ["With a gap as narrow as this crystal's, r²SCAN can put the wrong valley lowest, as it does in Ge.", "The formation energy is relative to ω-Ti (lower in r²SCAN than its usual form), hcp Tc, fcc Pt and fcc Al.", "The relaxed crystal is itself among the listed phases, one from Alexandria.", "No moments survive from a start with parallel spins.", "The band gap is direct, at Γ. The conduction bands are as low at a point near k = (0.39, 0, 0), to within 0.01 eV. Here k is in the reciprocal axes of the conventional cell."]}, "run_times": {"relaxation_and_ground_state": ["The learned potential PET-MAD, first guess at the structure, which DFT may not use (4 atoms): 15 s on 4 vCPUs (AMD EPYC).", "r²SCAN single point, 6 runs (4 atoms): from 4 s (6×6×6 k-mesh, light settings) to 7 s (9×9×9 k-mesh) on 4 vCPUs (Intel Xeon), summing to 36 s.", "r²SCAN relaxation (4 atoms, 7×7×7 k-mesh, 5 steps): 9 s on 4 vCPUs (Intel Xeon).", "r²SCAN single point with band energies, 4 runs (4 atoms, 7×7×7 k-mesh): from 4 s (bands at 2 k-points) to 7 s (bands at 73 k-points) on 4 vCPUs (Intel Xeon), summing to 23 s.", "r²SCAN+SOC single point with band energies, 2 runs (4 atoms, 6×6×6 k-mesh): 7 s (bands at 9 k-points) and 10 s (with a search for the band edges over many further k-points) on 4 vCPUs (Intel Xeon).", "Together these used 6.7 vCPU-minutes."]}}